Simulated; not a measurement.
{"formula": "Ba2Au3Ga", "space_group": "Pmm2", "property": "relaxed structure and formation energy", "method": {"name": "r²SCAN", "program": "dft", "known_error": "On alloys and other crystals with few anions or none in our tests, it missed measured formation enthalpies by 0.05 eV per atom and volumes by 1.5% on average. Its competing phases and elements may have used any of our builds. Put on one zero, their energies agreed within 0.13 meV per atom in nine of ten, but about one magnetic run in fifty ended in another state."}, "notes": ["A learned potential took the relaxation's first steps, and DFT finished it. No distortion of lower symmetry was looked for, except any that an order of spins or orbitals brings, so the crystal may be unstable against one.", "The values with spin–orbit coupling rest on a further run, with no atom moved. All the others leave it out.", "The hull is built from a list of measured and predicted phases of these elements, in the same method. Most of those were relaxed by a learned potential and then loosely by DFT, which in a few left the potential's cell as it was.", "In our tests the cohesive energies of 22 transition metals missed by 0.4 eV per atom on average, and a compound carries its elements' errors in proportion.", "The states at the Fermi level are averaged over about 0.1 eV.", "A label such as Ba1 counts that element's sites, in the structure's order.", "The formation energy is relative to bcc Ba, fcc Au and α-Ga.", "Our list of phases has no other structure of this formula, so none was compared."], "values": {"formation_energy_eV_per_atom": -0.749, "energy_above_hull_meV_per_atom": 28, "cohesive_energy_eV_per_atom": 3.61, "band_gap_eV": 0.0, "states_at_fermi_level_per_eV_per_atom": 0.55, "unenhanced_sommerfeld_coefficient_mJ_per_K2_per_mol_of_atoms": 1.3, "density_g_per_cm3": 9.19, "volume_Å3_per_atom": 28.17, "magnetic_order": "none", "formation_energy_with_spin_orbit_eV_per_atom": -0.746, "band_gap_with_spin_orbit_eV": 0.0, "states_at_fermi_level_with_spin_orbit_per_eV_per_atom": 0.57, "dimensions_of_bonding": 3, "is_polar": true, "nearest_neighbours_Å": {"Au–Ga": 2.6, "Au–Au": 2.85, "Ba–Au": 3.39}, "neighbours": {"Ba1": "8 Au (4 at 3.39, 2 at 3.42 and 2 at 3.47 Å) and 4 Ga at 3.58 Å", "Ba2": "10 Au (4 at 3.45, 2 at 3.60 and 4 at 3.61 Å) and 2 Ga at 3.47 Å", "Au1": "3 Au (1 at 2.85 and 2 at 2.88 Å) and 6 Ba (4 at 3.45 and 2 at 3.47 Å)", "Au2": "2 Ga at 2.60 Å, 1 Au at 2.85 Å and 6 Ba (2 at 3.42 and 4 at 3.61 Å)", "Au3": "1 Ga at 2.62 Å, 2 Au at 2.88 Å and 6 Ba (4 at 3.39 and 2 at 3.60 Å)", "Ga": "3 Au (2 at 2.60 and 1 at 2.62 Å) and 6 Ba (2 at 3.47 and 4 at 3.58 Å)"}, "lowest_mixture_of_other_formulas": [{"formula": "BaAu2", "space_group": "P6/mmm", "share_of_atoms": 0.5, "formation_energy_eV_per_atom": -0.816, "structure_is_from": "the Materials Project"}, {"formula": "BaAuGa", "space_group": "P2_13", "share_of_atoms": 0.5, "formation_energy_eV_per_atom": -0.738, "structure_is_from": "OQMD"}], "energy_above_that_mixture_meV_per_atom": 28}, "structure": {"cell": {"a": 4.363, "b": 4.736, "c": 8.179}, "sites": [["Ba", "1a", 0, 0, 0], ["Ba", "1b", 0, 0.5, 0.4793], ["Au", "1c", 0.5, 0, 0.3292], ["Au", "1c", 0.5, 0, 0.678], ["Au", "1d", 0.5, 0.5, 0.129], ["Ga", "1d", 0.5, 0.5, 0.8088]], "relaxed_in": "r²SCAN", "before_relaxation": {"source": "a calculated one from the Alexandria database", "space_group": "Pmm2", "cell": {"a": 4.399, "b": 4.767, "c": 8.326}, "sites": [["Ba", "1a", 0, 0, 0], ["Ba", "1b", 0, 0.5, 0.4796], ["Au", "1c", 0.5, 0, 0.3303], ["Au", "1c", 0.5, 0, 0.6755], ["Au", "1d", 0.5, 0.5, 0.1297], ["Ga", "1d", 0.5, 0.5, 0.8106]]}}, "notes_on_the_results": {"notes": ["The relaxed crystal is itself among the listed phases, one from Alexandria.", "No lower state came from starting with parallel spins."]}, "run_times": {"relaxation_and_ground_state": ["The learned potential PET-MAD, first guess at the structure, which DFT may not use (6 atoms): 11 s on 4 vCPUs (Intel Xeon).", "r²SCAN single point, 5 runs (6 atoms): from 12 s (180 k-points, light settings) to 25 s (540 k-points) on 4 vCPUs (AMD EPYC), summing to 90 s.", "r²SCAN relaxation (6 atoms, 216 k-points, 6 steps): 29 s on 4 vCPUs (AMD EPYC).", "r²SCAN relaxation (6 atoms, 540 k-points, 4 steps): 14 s on 16 vCPUs (AMD EPYC).", "r²SCAN single point with band energies (6 atoms, 280 k-points, bands at 240 k-points): 12 s on 16 vCPUs (AMD EPYC).", "r²SCAN single point with density of states (6 atoms, 108 k-points, 864-point k-mesh for the density of states): 32 s on 4 vCPUs (AMD EPYC).", "r²SCAN+SOC single point with density of states (6 atoms, 108 k-points, 864-point k-mesh for the density of states): 28 s on 16 vCPUs (AMD EPYC).", "Together these used 25 vCPU-minutes."]}}